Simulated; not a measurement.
{"formula": "Sc4Rh2InGa", "space_group": "R-3m", "property": "optical response and colour of a metal", "method": {"name": "r²SCAN", "program": "dft", "known_error": "In our tests on 21 metals, its reflectance near 633 nm missed the measured one by 4 percentage points in the median, but by 19 to 28 in copper, TiN and AuAl₂, and in an earlier test by 38 in VN."}, "notes": ["The spectrum is that of independent particles, without local fields or spin–orbit coupling. The free electrons' damping isn't calculated, but taken as 0.1 eV. The transitions between bands are smeared by 0.1 eV, and their lifetimes, which would smooth peaks and dips, are left out.", "A reflectance is a flat surface's at normal incidence, and the colour is that of its mirror reflection in daylight. They and ε are means over polarisations. The film is free-standing and has that mean ε, and the sunlight is AM1.5G. The sphere is far smaller than the wavelength, and a value for a range is a mean over photon energy. The dip is the lowest clear local minimum from 390 to 750 nm, and its place is only rough.", "The lowest plasmon is taken as the first energy at which ε₁ rises through zero with an ε₂ under 2, or under 5 if that zero is sharp. The strongest peak of energy loss can lie far higher. Over 8 eV ε₁ often grazes zero, so the plasmon can be many eV wide, and another zero could have counted. Its energy hasn't been tested against measurement."], "values": {"unscreened_plasma_energy_of_free_electrons_eV": 4.75, "polarisation_of_plasmon_and_onset": "none, as they are those of the mean ε", "lowest_plasmon_eV": 13.19, "interband_onset_eV": null, "reflectance_percent": {"450 nm": 42, "550 nm": 28, "633 nm": 30, "650 nm": 33}, "permittivity_at_633_nm": {"ε1": 1.2, "ε2": 6.1}, "dip_in_reflectance": {"wavelength_nm": 580, "reflectance_percent": 27}, "interband_ε2": {"0.5 eV": 71, "0.75 eV": 41, "1 eV": 15, "1.25 eV": 8.9, "1.5 eV": 7.4, "2 eV": 5.7, "3 eV": 13, "5 eV": 10}, "colour_CIELAB": {"L*": 61, "a*": 5, "b*": -15, "C*": 16}, "sunlight_absorbed_by_an_opaque_piece_percent": 45, "daylight_through_a_10_nm_film_percent": 51, "width_of_hyperbolic_range_eV": 0.0, "absorption_of_a_small_sphere_in_water_um2_per_um3": {"400 to 700 nm": 15, "700 to 1350 nm": 11}, "mean_interband_ε2_from_800_to_2500_nm": 26}, "structure": {"cell": {"a": 4.711, "c": 23.104}, "sites": [["Sc", "6c", 0, 0, 0.1284], ["Sc", "6c", 0, 0, 0.3787], ["Rh", "6c", 0, 0, 0.2513], ["In", "3a", 0, 0, 0], ["Ga", "3b", 0, 0, 0.5]], "relaxed_in": "r²SCAN", "starting_structure": "a calculated one from the Alexandria database"}, "ground_state": {"method": "r²SCAN", "program": "dft", "energy_above_hull_meV_per_atom": 102, "magnetic_order": "none"}, "notes_on_the_results": {"notes": ["The free electrons' plasma energy is 4.75 eV (4.8 across c and 4.7 along c). The mean ε₁ first rises through zero at 1.88 eV, but with an ε₂ of 6.3 that is too damped to count as a plasmon. The lowest zero that is sharp, or has little loss, is the plasmon at 13.19 eV.", "Up to 8 eV, the mean ε₂ of the transitions between bands has a local peak of 15 at 3.9 eV. It is already over 1 at 0.3 eV, the lowest energy that is looked at, so no onset is given. A clear window, in which it stays under 1 just above the plasmon, is looked for only where the plasmon lies under 5 eV.", "Between 0.5 and 5 eV, a small sphere of it in water absorbs with its most prominent peak at 1.76 eV, where its cross-section for each volume is 27 μm² per μm³ and ε is −1.9 + 6.6i. By 5 eV that cross-section has risen further, to 52. The sphere's plasmon needs ε₁ near −3.5 and a small ε₂."]}, "run_times": {"this_property": ["r²SCAN single point with independent-particle optics (8 atoms, 500 k-points, 127 bands, k·p interpolation between the k-points): 74 s on 4 vCPUs (Intel Xeon)."]}}